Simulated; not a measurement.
{"formula": "Ta2Nb3Mo2", "space_group": "R-3m", "property": "electric field gradients and quadrupole couplings", "method": {"name": "r²SCAN", "program": "dft", "known_error": "In our tests on 74 crystals, 83 quadrupole couplings of various elements lay typically 10% from the measured ones, and within 25% four times in five, though small ones can be far off."}, "notes": ["The gradients are for atoms at rest. Vzz is the tensor's principal value of largest size. A coupling is the size of eQVzz/h, for the isotope's tabulated quadrupole moment Q (Stone, IAEA, INDC(NDS)-0833, 2021). A site's number counts its element's sites in the structure's order.", "Spin–orbit coupling is left out, which can move the gradients at and beside Ta. In our tests it moved some heavy elements' by next to nothing, and Bi's in Bi₂Se₃ by over half."], "caution": "Some of these results are doubtful; see the notes after them.", "values": {"sites": {"Ta": {"Vzz_1e21_V_per_m2": -0.6, "asymmetry": 0.0, "isotope": "181Ta", "quadrupole_coupling_size_MHz": 45.7, "highest_NQR_line_MHz": 9.79}, "Nb1": {"Vzz_1e21_V_per_m2": 2.23, "asymmetry": 0.0, "Vzz_axis": "along c (towards a neighbouring Nb)", "isotope": "93Nb", "quadrupole_coupling_size_MHz": 17.3, "highest_NQR_line_MHz": 2.88}, "Nb2": {"Vzz_1e21_V_per_m2": -1.68, "asymmetry": 0.0, "Vzz_axis": "along c (along its bonds to Mo and Nb)", "isotope": "93Nb", "quadrupole_coupling_size_MHz": 13.0, "highest_NQR_line_MHz": 2.17}, "Mo": {"Vzz_1e21_V_per_m2": 0.34, "asymmetry": 0.0, "isotope": "95Mo", "quadrupole_coupling_size_MHz": 0.183, "highest_NQR_line_MHz": 0.055}}}, "structure": {"cell": {"a": 4.61, "c": 19.657}, "sites": [["Ta", "6c", 0, 0, 0.4247], ["Nb", "3a", 0, 0, 0], ["Nb", "6c", 0, 0, 0.147], ["Mo", "6c", 0, 0, 0.2854]], "relaxed_in": "r²SCAN", "starting_structure": "a calculated one from the Alexandria database"}, "ground_state": {"method": "r²SCAN", "program": "dft", "energy_above_hull_meV_per_atom": 11, "magnetic_order": "none"}, "notes_on_the_results": {"notes": ["By Löwdin's projections, Nb1's d orbitals hold 4.25 electrons, and dxy + dx²−y² − (dxz + dyz)/2 − dz² is −0.01, with z along the axis of Vzz; Nb2's d orbitals hold 4.41 electrons, and dxy + dx²−y² − (dxz + dyz)/2 − dz² is +0.04, with z along the axis of Vzz. These counts move charge from anions to cations, so they compare only between sites with like neighbours, and to about 0.03 electron. A positive imbalance makes Vzz more positive, but uneven p orbitals, which aren't counted, often outweigh it.", "At Ta and Mo, a coarser mesh of k-points may change the gradient by up to a quarter, or by 0.04 × 10²¹ V/m² where it is small."]}, "run_times": {"this_property": ["r²SCAN single point with electric field gradients (7 atoms, 4,000 k-points): 11 s on 16 vCPUs (AMD EPYC).", "r²SCAN single point with electric field gradients (7 atoms, 1,568 k-points): 15 s on 4 vCPUs (AMD EPYC).", "r²SCAN single point (7 atoms, 864 k-points): 14 s on 4 vCPUs (AMD EPYC).", "Together these used 4.9 vCPU-minutes."]}}